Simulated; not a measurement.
{"formula": "Y3Sc3IrGe2", "space_group": "Amm2", "property": "electric field gradients and quadrupole couplings", "method": {"name": "r²SCAN", "program": "dft", "known_error": "These runs use the DFT code's usual PAW data, as the ground state did."}, "notes": ["The gradients are for atoms at rest. Vzz is the tensor's principal value of largest size. A coupling is the size of eQVzz/h, for the isotope's tabulated quadrupole moment Q (Stone, IAEA, INDC(NDS)-0833, 2021). A site's number counts its element's sites in the structure's order.", "Spin–orbit coupling is left out, which can move the gradients at and beside Ir. In our tests it moved some heavy elements' by next to nothing, and Bi's in Bi₂Se₃ by over half.", "The gradients are those of the magnetic state, whose order, uneven filling of the orbitals or slight distortion can give a site a gradient or an asymmetry that the structure's symmetry forbids. Where it makes a site's atoms differ, the largest is given. An NQR line leaves out the hyperfine field of that order, which would split it."], "caution": "The crystal's structure or ground state is in some doubt; see the notes after the results.", "structure": {"cell": {"a": 4.192, "b": 13.043, "c": 7.524}, "sites": [["Y", "2a", 0, 0, 0], ["Y", "4d", 0, 0.2059, 0.3819], ["Sc", "2b", 0.5, 0, 0.3544], ["Sc", "4e", 0.5, 0.1222, 0.7039], ["Ir", "2a", 0, 0, 0.6028], ["Ge", "4e", 0.5, 0.1648, 0.087]], "relaxed_in": "r²SCAN", "starting_structure": "a guess, made by putting other elements into another crystal's structure, and relaxing or resizing it with learned potentials"}, "values": {"sites": {"Y1": {"Vzz_1e21_V_per_m2": 1.56, "asymmetry": 0.62}, "Y2": {"Vzz_1e21_V_per_m2": 0.35, "asymmetry": 0.61}, "Sc1": {"Vzz_1e21_V_per_m2": 2.05, "asymmetry": 0.67, "isotope": "45Sc", "quadrupole_coupling_size_MHz": 10.9, "highest_NQR_line_MHz": 2.22}, "Sc2": {"Vzz_1e21_V_per_m2": 2.56, "asymmetry": 0.41, "isotope": "45Sc", "quadrupole_coupling_size_MHz": 13.6, "highest_NQR_line_MHz": 2.87}, "Ir": {"Vzz_1e21_V_per_m2": 7.15, "asymmetry": 0.35, "Vzz_axis": "along a", "isotope": "191Ir", "quadrupole_coupling_size_MHz": 141, "highest_NQR_line_MHz": 72.0}, "Ge": {"Vzz_1e21_V_per_m2": -0.61, "asymmetry": 0.19, "isotope": "73Ge", "quadrupole_coupling_size_MHz": 2.9, "highest_NQR_line_MHz": 0.482}}}, "ground_state": {"method": "r²SCAN", "program": "dft", "energy_above_hull_meV_per_atom": 0, "magnetic_order": "antiferromagnetic"}, "notes_on_the_results": {"notes": ["By Löwdin's projections in the DFT code, Ir's d orbitals hold 8.05 electrons, and dxy + dx²−y² − (dxz + dyz)/2 − dz² is +0.01, with z along the axis of Vzz. These counts move charge from anions to cations, so they compare only between sites with like neighbours, and to about 0.03 electron. A positive imbalance makes Vzz more positive, but uneven p orbitals, which aren't counted, often outweigh it.", "The gradient at Ir is less sure than the known error says.", "At Y1, Y2, Sc1, Sc2 and Ge, a coarser mesh of k-points may change the gradient by up to a quarter, or by 0.04 × 10²¹ V/m² where it is small.", "The remaining notes are on the crystal's structure and ground state.", "The crystal's relaxation began in space group P-62m with 9 atoms in the primitive cell, and didn't keep that symmetry.", "Only some starts reach its moments, and DFT often gives such a metal moments that the real one lacks, so this one's may not be real."]}, "run_times": {"this_property": ["r²SCAN single point with electric field gradients (18 atoms, 448 k-points, spin-polarised): 6.3 min on 16 vCPUs (Intel Xeon).", "r²SCAN single point with electric field gradients on a coarser k-mesh as a check (18 atoms, 216 k-points, spin-polarised): 1.7 min on 16 vCPUs (Intel Xeon).", "r²SCAN single point (18 atoms, 288 k-points, spin-polarised): 2.5 min on 16 vCPUs (AMD EPYC).", "Together these used 2.8 vCPU-hours."]}}